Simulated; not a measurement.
{"formula": "CsDyCdSe3", "space_group": "Cmcm", "property": "the gap in a hybrid that is tuned to an exact condition in this crystal", "method": {"name": "an optimally tuned hybrid, starting from the crystal as relaxed in r²SCAN+rVV10", "program": "Our DFT code; Quantum ESPRESSO 7.5 and the patched development version 8.0dev_s227 for the tuning; Wannier90 4.0.3", "run_in": "an optimally tuned hybrid", "in_general": "It is a PBE-based variant of Wing et al.'s hybrid (arXiv:2012.03278). Exact exchange has a share 1/ε∞ at long range. At short range it is tuned until removing an electron from a valence Wannier function costs its level's depth. Elements beyond Ni bring spin–orbit coupling. On 16 simple solids' measured cells, ours missed measured gaps by 0.13 eV on average, 0.4 at worst, allowing for omitted zero-point motion. Quantum ESPRESSO gives the energies, Wannier90 the function, pydefect the images' term and our DFT code the bands. Our own scripts find the share and the function's level and spread, and take spin–orbit coupling and off-mesh edges from a simpler hybrid.", "caveats": ["With r²SCAN's permittivity in place of a hybrid's, this version's gaps lay 0.1 eV under the published method's on average in 16 solids, and 0.3 eV under at most.", "Our PAW files hold the 4f electrons of Dy in the core, as those of a trivalent ion, so its 4f moments and levels are left out unless a method treats that shell by name."]}, "notes": ["The crystal as relaxed in r²SCAN+rVV10 was calculated, with no atom moved, in a hybrid based on PBE whose share of exact exchange changes smoothly with the distance between electrons, from one value to another, and is half-way at 1.3 Å. That distance, set by a range parameter of 0.2 per bohr, is held fixed. Quantum ESPRESSO and Wannier90 tuned the share, and our DFT code gave the bands.", "The share at short range was tuned on a Wannier function of the topmost isolated valence bands (9 per formula unit), the one whose mean level was highest in a first trial. Its centre is at Se, and its spread is 2.60 Å².", "The 4f electrons of Dy are held in the core, so this is the gap between the other bands, and any 4f level inside it is missed. The hybrid's stated error wasn't measured on such crystals.", "Our DFT code can't include spin–orbit coupling with that core."], "values": {"band_gap_by_the_optimally_tuned_hybrid_in_eV": 3.84, "excess_of_the_least_direct_gap_over_the_band_gap_by_the_optimally_tuned_hybrid_in_eV": 0.03, "tuned_share_of_exact_exchange_at_short_range_in_%": 36.6, "spread_of_the_Wannier_function_that_it's_tuned_on_in_Å²": 2.6}, "structure": {"cell": {"a": 4.239, "b": 15.825, "c": 11.058}, "sites": [["Cs", "4c", 0, 0.257, 0.25], ["Dy", "4a", 0, 0, 0], ["Cd", "4c", 0, 0.543, 0.25], ["Se", "4c", 0, 0.9407, 0.25], ["Se", "8f", 0, 0.3792, 0.5439]], "relaxed_in": "r²SCAN+rVV10", "starting_structure": "a measured one from the Crystallography Open Database"}, "notes_on_the_results": {"notes": ["At long range the share is 19.5%, the inverse of the electronic permittivity, which by perturbation theory in r²SCAN is 5.13, the mean of the principal values 4.21, 5.53 and 5.65.", "In exact theory, taking an electron out of the highest filled level costs just that level's depth. A solid's bands are too spread out to show whether a hybrid obeys this, so it is asked of the function. In a cell of 36 atoms, with 0.39 eV added for the hole's periodic images, taking the electron out cost 0.15 eV more than the depth at a share of 28%, and 0.01 eV more than the depth at a share of 36%. A straight line through those gives the tuned share, 36.6%. An error of a tenth in the images' term would move that by 2.2 points.", "Band gap in the tuned hybrid, without spin–orbit coupling: 3.84 eV, indirect, from Γ to the zone-boundary point k = (0, 1, 0). The least direct gap is 3.87 eV, at Γ. Here k is in the reciprocal axes of the conventional cell."]}, "run_times": {"this_calculation": ["Our DFT code, r²SCAN DFPT permittivity and Born charges with their ground state (12 atoms, 40 k-points, 80-point k-mesh for the field's response in a reduced basis): 3.3 min on 16 vCPUs (Intel Xeon).", "pydefect, image-charge correction: 2 s on 4 vCPUs (Intel Xeon).", "Our DFT code, PBE-based global hybrid single point with band energies (12 atoms, 24 k-points, bands at 3 k-points): 77 s on 16 vCPUs (AMD EPYC).", "Our DFT code, range-separated hybrid single point (12 atoms, 24 k-points): 2.4 min on 16 vCPUs (Intel Xeon)."]}}